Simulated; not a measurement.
{"formula": "Mg(BH4)2", "space_group": "P4_2nm", "property": "spin–orbit splittings at the band edges", "method": {"name": "r²SCAN with spin–orbit coupling", "program": "dft", "known_error": "In our tests on 11 semiconductors with no atom heavier than tellurium, r²SCAN's split-off energies were typically 5% under the measured ones (in Carrier and Wei, arXiv:cond-mat/0403409), while its gaps are usually too narrow, and its spin splittings have had only one test against measurement (Sakano et al., arXiv:1205.3005)."}, "notes": ["The bands, and so the gap, were made self-consistent with spin–orbit coupling, with no atom moved.", "The remaining notes are on the crystal's structure and ground state.", "The gap in r²SCAN is typically 20 to 30% too narrow, by our tests."], "structure": {"cell": {"a": 5.79, "c": 5.61}, "sites": [["Mg", "2a", 0, 0, 0], ["B", "4c", 0.2358, 0.2358, 0.2617], ["H", "4c", 0.2253, 0.2253, 0.4759], ["H", "4c", 0.3751, 0.3751, 0.185], ["H", "8d", 0.0476, 0.2986, 0.1888]], "relaxed_in": "r²SCAN", "starting_structure": "a calculated one from the Materials Project"}, "values": {"r²SCAN_gap_without_the_coupling_eV": 5.86, "r²SCAN_gap_with_the_coupling_eV": 5.86, "valence_top_at": "Γ", "conduction_bottom_at": "Γ", "valence_spin_splitting_meV": 0, "valence_spin_splitting_coefficient_α_eV_Å": "under 0.05", "conduction_spin_splitting_meV": 0, "conduction_spin_splitting_coefficient_α_eV_Å": "under 0.05"}, "ground_state": {"method": "r²SCAN", "program": "dft", "energy_above_hull_meV_per_atom": 31, "magnetic_order": "none"}, "notes_on_the_results": {"notes": ["Without the coupling, the valence edge at Γ has three levels within 261 meV. With it, the second pair of levels there lies 261 meV lower than the first, and the third 262 meV lower. The closest fit to one threefold level has a split-off energy of 1.4 meV. That doesn't count as a value, since unrelated levels can fit so small an energy by chance.", "Without the coupling, the conduction edge isn't a threefold level that lies clear of the other bands, so it gets no split-off energy.", "Spins at the valence edge: the band's two branches lie within 1 meV of each other. Near Γ they have no splitting that is linear in k, or one with a coefficient under 0.05 eV Å.", "Spins at the conduction edge: the band's two branches lie within 1 meV of each other. Near Γ they have no splitting that is linear in k, or one with a coefficient under 0.05 eV Å.", "The remaining notes are on the crystal's structure and ground state.", "The crystal lies 31 meV per atom above another structure of this formula, one from the Materials Project in space group I-4m2."]}, "run_times": {"this_property": ["r²SCAN+SOC single point with band energies (22 atoms, 48 k-points, with a search for the band edges over many further k-points): 15 s on 16 vCPUs (AMD EPYC)."]}}